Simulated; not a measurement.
{"formula": "YRuRh2C", "space_group": "P4/mmm", "property": "optical response and colour of a metal", "method": {"name": "r²SCAN", "program": "dft", "known_error": "In our tests on 21 metals, its reflectance near 633 nm missed the measured one by 4 percentage points in the median, but by 19 to 28 in copper, TiN and AuAl₂, and in an earlier test by 38 in VN."}, "notes": ["The spectrum is that of independent particles, without local fields or spin–orbit coupling. The free electrons' damping isn't calculated, but taken as 0.1 eV. The transitions between bands are smeared by 0.1 eV, and their lifetimes, which would smooth peaks and dips, are left out.", "A reflectance is a flat surface's at normal incidence, and the colour is that of its mirror reflection in daylight. They and ε are means over polarisations. The film is free-standing and has that mean ε, and the sunlight is AM1.5G. The sphere is far smaller than the wavelength, and a value for a range is a mean over photon energy.", "The lowest plasmon is taken as the first energy at which ε₁ rises through zero with an ε₂ under 2, or under 5 if that zero is sharp. The strongest peak of energy loss can lie far higher. Over 8 eV ε₁ often grazes zero, so the plasmon can be many eV wide, and another zero could have counted. Its energy hasn't been tested against measurement."], "structure": {"cell": {"a": 4.161, "c": 4.113}, "sites": [["Y", "1a", 0, 0, 0], ["Ru", "1c", 0.5, 0.5, 0], ["Rh", "2e", 0, 0.5, 0.5], ["C", "1d", 0.5, 0.5, 0.5]], "relaxed_in": "r²SCAN", "starting_structure": "a calculated one from the Alexandria database"}, "values": {"unscreened_plasma_energy_of_free_electrons_eV": 3.91, "least_unscreened_plasma_energy_over_polarisations_eV": 3.64, "polarisation_of_plasmon_and_onset": "along c", "lowest_plasmon_eV": 11.92, "interband_onset_eV": null, "reflectance_percent": {"450 nm": 49, "550 nm": 51, "633 nm": 54, "650 nm": 53}, "permittivity_at_633_nm": {"ε1": 8.0, "ε2": 26}, "interband_ε2": {"0.5 eV": 16, "0.75 eV": 15, "1 eV": 19, "1.25 eV": 18, "1.5 eV": 20, "2 eV": 25, "3 eV": 20, "5 eV": 12}, "colour_CIELAB": {"L*": 77, "a*": 1, "b*": 2, "C*": 3}, "sunlight_absorbed_by_an_opaque_piece_percent": 48, "daylight_through_a_10_nm_film_percent": 21, "width_of_hyperbolic_range_eV": 0.0, "absorption_of_a_small_sphere_in_water_um2_per_um3": {"400 to 700 nm": 11, "700 to 1350 nm": 4.3}, "mean_interband_ε2_from_800_to_2500_nm": 18}, "ground_state": {"method": "r²SCAN", "program": "dft", "energy_above_hull_meV_per_atom": 38, "magnetic_order": "none"}, "notes_on_the_results": {"notes": ["The free electrons' plasma energy is 3.91 eV (3.6 across c and 4.4 along c). The plasmon is given for light polarised along c, where the crystal conducts best. That polarisation's ε₁ first rises through zero at 1.15 eV, but with an ε₂ of 14 that is too damped to count as a plasmon. The lowest zero that is sharp, or has little loss, is the plasmon at 11.92 eV.", "Up to 8 eV, the mean ε₂ of the transitions between bands has a local peak of 26 at 1.8 eV. For light polarised along c, the ε₂ of the transitions between bands is already over 1 at 0.3 eV, the lowest energy that is looked at, so no onset is given. A clear window, in which it stays under 1 just above the plasmon, is looked for only where the plasmon lies under 5 eV.", "At 633 nm, depending on the polarisation, it reflects 57% across c and 48% along c, a contrast of 9 points.", "The absorption of a small sphere of it in water has no strong, clear peak between 0.5 and 5 eV, but rises to 43 μm² per μm³ by 5 eV. The sphere's plasmon needs ε₁ near −3.5 and a small ε₂.", "From 3.11 eV to 3.63 eV, ε₁ is negative for one polarisation and positive for another, and that is the widest of several such stretches. But to count as hyperbolic it has to be larger in size than ε₂ in both, and no such range is 0.05 eV wide. Within that stretch it comes nearest at 3.31 eV, where ε is 0.88 + 14i across c and −0.93 + 16i along c."]}, "run_times": {"this_property": ["r²SCAN single point with independent-particle optics (5 atoms, 864 k-points, 76 bands, k·p interpolation between the k-points): 47 s on 4 vCPUs (AMD EPYC)."]}}